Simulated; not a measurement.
{"formula": "Ba2Fe6O11", "space_group": "Pnnm", "property": "relaxed structure and formation energy", "method": {"name": "r²SCAN+U (U = 2.5 eV on Fe)", "program": "dft", "known_error": "On oxides and halides with a U in our tests, it missed measured formation enthalpies by 0.03 eV per atom and volumes by 1% on average. Its competing phases and elements may have used any of our builds. Put on one zero, their energies agreed within 0.13 meV per atom in nine of ten, but about one magnetic run in fifty ended in another state."}, "notes": ["The hull is built from a list of measured and predicted phases of these elements, in the same method. Most of those were relaxed by a learned potential and then loosely by DFT, which in a few left the potential's cell as it was.", "The energies of the metals with a U, and of O₂, F₂ and Cl₂, each have a shift that is fitted to measured formation enthalpies.", "A label such as Ba1 counts that element's sites, in the structure's order.", "The formation energy is relative to bcc Ba, Fe's fitted energy and O₂'s fitted energy.", "Our list of phases has no other structure of this formula, so none was compared.", "In our tests on oxides, the gap in r²SCAN with a U missed measured ones by 0.5 eV on average, and was about as often too wide as too narrow.", "r²SCAN+U can choose the wrong magnetic order, or give one to a crystal that really has none."], "caution": "Some of these results are doubtful; see the notes after them.", "values": {"formation_energy_eV_per_atom": -2.045, "energy_above_hull_meV_per_atom": 10, "band_gap_eV": 2.2, "gap_is_direct": true, "least_direct_gap_eV": 2.2, "density_g_per_cm3": 4.88, "volume_Å3_per_atom": 14.08, "magnetic_order": "antiferromagnetic", "kind_of_order_is_decided_in_this_method": true, "net_moment_μB_per_formula_unit": 0.0, "dimensions_of_bonding": 3, "is_polar": false, "nearest_neighbours_Å": {"Fe–O": 1.85, "Ba–O": 2.64}, "neighbours": {"Ba1": "10 O at 2.74 to 3.28 Å", "Ba2": "7 O (6 at 2.64 to 2.82 and 1 at 3.21 Å) [2 more O at 3.48 Å]", "Fe1, Fe2 and Fe3": "6 O at 2.00 to 2.10 Å [FeO₆ octahedron, angles 84 to 96°]", "Fe4 and Fe5": "4 O at 1.85 to 1.91 Å [FeO₄ tetrahedron, angles 102 to 118°]", "O1": "2 Fe at 1.88 Å (158° apart) and 3 Ba (1 at 2.77, 1 at 3.21 and 1 at 3.28 Å)", "O2, O6 and O7": "3 Fe at 1.85 to 2.10 Å and 1 Ba at 2.75 to 2.95 Å", "O3": "3 Fe (1 at 2.00 and 2 at 2.03 Å) and 1 Ba at 2.64 Å", "O4": "2 Fe at 1.85 Å (138° apart) and 2 Ba at 2.86 and 3.25 Å", "O5": "2 Fe at 1.87 and 1.88 Å (116° apart) and 2 Ba at 2.74 and 2.82 Å"}, "shortest_distances_of_other_pairs_Å": {"Fe–Fe": 2.96, "Ba–Fe": 3.48}, "lowest_mixture_of_other_formulas": [{"formula": "BaFe4O7", "space_group": "P6_3/m", "share_of_atoms": 0.632, "formation_energy_eV_per_atom": -1.986, "structure_is_from": "the Materials Project"}, {"formula": "BaFe2O4", "space_group": "Cmc2_1", "share_of_atoms": 0.368, "formation_energy_eV_per_atom": -2.172, "structure_is_from": "the Materials Project"}], "energy_above_that_mixture_meV_per_atom": 10}, "measured": ["The calculation began from the structure of COD 1004046 (doi:10.1016/0022-4596(79)90213-5).", "Measured: volume 13.97 Å³/atom (diffraction)."], "structure": {"cell": {"a": 5.193, "b": 23.08, "c": 8.928}, "sites": [["Ba", "4g", -0.0318, 0.1541, 0], ["Ba", "4g", 0.3891, 0.3598, 0], ["Fe", "2a", 0, 0, 0], ["Fe", "2c", 0, 0.5, 0], ["Fe", "4e", 0, 0, 0.3317], ["Fe", "8h", 0.0082, 0.5735, 0.3222], ["Fe", "8h", 0.1145, 0.7142, 0.2062], ["O", "4g", 0.0621, 0.7038, 0], ["O", "4g", 0.3232, 0.9454, 0], ["O", "4g", 0.33, 0.545, 0], ["O", "8h", 0.0115, 0.3463, 0.3202], ["O", "8h", 0.0291, 0.2144, 0.2621], ["O", "8h", 0.1457, 0.0504, 0.1632], ["O", "8h", 0.1797, 0.4513, 0.1579]], "relaxed_in": "r²SCAN+U (U = 2.5 eV on Fe)", "before_relaxation": {"source": "a measured one from the Crystallography Open Database", "space_group": "Pnnm", "cell": {"a": 5.181, "b": 23.024, "c": 8.9}, "sites": [["Ba", "4g", 0.097, 0.154, 0], ["Ba", "4g", 0.3871, 0.3597, 0], ["Fe", "2a", 0, 0, 0], ["Fe", "2c", 0, 0.5, 0], ["Fe", "4e", 0, 0, 0.3321], ["Fe", "8h", 0.0089, 0.5736, 0.3219], ["Fe", "8h", 0.1151, 0.7144, 0.2064], ["O", "4g", 0.0651, 0.7047, 0], ["O", "4g", 0.3191, 0.9452, 0], ["O", "4g", 0.3282, 0.5445, 0], ["O", "8h", 0.01, 0.3458, 0.3181], ["O", "8h", 0.0243, 0.2146, 0.2634], ["O", "8h", 0.1485, 0.0506, 0.1621], ["O", "8h", 0.1794, 0.4516, 0.1571]]}}, "notes_on_the_results": {"notes": ["DFT reaches this structure both by itself and after a learned potential has taken the relaxation's first steps. No distortion of lower symmetry was looked for, except any that an order of spins or orbitals brings, so the crystal may be unstable against one.", "The crystal's relaxation moved far from the starting structure.", "Through its 10 O, Ba1 shares a face with 1 Fe, edges with 2 Ba and 8 Fe, and corners with 4 Ba and 4 Fe. Through its 7 O, Ba2 shares edges with 5 Fe, and corners with 6 Ba and 7 Fe. Through its 4 to 6 O, each Fe shares faces with 0 to 2 Ba, edges with 0 to 3 Ba and 0 to 4 Fe, and corners with 0 to 3 Ba and 4 to 8 Fe (Fe–O–Fe 113 to 158°).", "The relaxed crystal is itself among the listed phases, one from the Materials Project, and the Materials Project or the COD lists a sample in its space group.", "A non-collinear magnetic order, of which none was calculated, is likely to be lower.", "In its magnetic order, a distortion shifts atoms by up to 0.03 Å, which is averaged out in the structure that is given. Before that averaging, Fe1 has 6 O (2 at 1.99, 2 at 2.04 and 2 at 2.10 Å); Fe2 has 6 O (2 at 2.00, 2 at 2.01 and 2 at 2.05 Å).", "Occupations of the d shells' natural orbitals, out of 1 for each spin, with U = 2.5 eV on Fe: Fe1, majority 1.00 × 3, 0.99 × 2 and minority 0.28, 0.24, 0.10, 0.09, 0.08; Fe2, majority 1.00 × 3, 0.99 × 2 and minority 0.28, 0.25, 0.09, 0.08 × 2; Fe3, majority 1.00 × 3, 0.99, 0.98 and minority 0.27 × 2, 0.09 × 2, 0.08; Fe4, majority 0.99 × 5 and minority 0.24, 0.22, 0.21, 0.14, 0.13. Other sites are left out.", "The band gap is direct, at the zone-boundary point k = (0.5, 0, 0.5). The valence bands are as high at a point near k = (0.29, 0.17, 0), to within 0.01 eV. Here k is in the reciprocal axes of the conventional cell."]}, "run_times": {"relaxation_and_ground_state": ["The learned potential PET-OMat, first guess at the structure, which DFT may not use (76 atoms): 18 s on 4 vCPUs (AMD EPYC).", "r²SCAN+U single point, 94 runs: from 20 s to 3.2 min (both of those: 76 atoms, 15 k-points, spin-polarised, light settings) on 16 vCPUs, summing to 77 min.", "r²SCAN+U relaxation, 6 runs (76 atoms, spin-polarised): from 45 s (15 k-points, 5 steps) to 4.8 min (15 k-points, 6 steps) on 16 vCPUs, summing to 14 min.", "r²SCAN+U single point with band energies, 2 runs (76 atoms, 48 k-points, spin-polarised): 3.0 min (bands at 22 k-points) and 4.0 min (bands at 37 k-points) on 16 vCPUs (AMD EPYC).", "Together these used 26 vCPU-hours."]}}